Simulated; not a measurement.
{"formula": "Ag2MgGeO4", "space_group": "I-4", "property": "doping limits", "method": {"name": "r²SCAN supercells of the charged native defects, at one k-point, corrected for their size, and set against HSE06's band edges", "program": "VASP 6.6.1, with our DFT code for the band edges and the permittivity, and pydefect 0.10.1 for the correction", "known_error": "Where two crystals' limits differed by 0.75 eV or more, the one with the lower value had reached the higher measured carrier density in 26 of 26 p-type pairs, mostly against three oxides, and 36 of 47 n-type ones, and in wide gaps the limits can be too hopeful by 0.7 eV or more."}, "notes": ["The limits are from vacancies of Ag, Mg, Ge and O; the vacancy of a whole GeO₄ ion; interstitial Ag, Mg, Ge and O; the antisites O on Ag, O on Mg, O on Ge, Ag on O, Mg on O, Mg on Ag, Ge on O, Ge on Ag, Ge on Mg, Ag on Mg and Mg on Ge. Net charges are in brackets, with any spin. With its electrons paired, each is taken at its usual charges, or, if it has none, at growing charges of both signs, up to one that is too great for it, and beyond 4 only as far as its ions' full charges lead. Unpaired electrons are tried where one of those states has a level for them. A listed state needn't be the defect's stable one anywhere in the gap, and at a high charge may include carriers that the host traps beside it. No molecular ion was calculated as an interstitial. The supercell has 64 atoms, and its images lie 10.1 Å apart. There, at one mean-value k-point, away from Γ, VASP relaxed 114 defect structures with PBEsol, and then, with r²SCAN, each defect's best at each charge that it held. A relaxation stops, often at its first step in the second functional, once it is predicted to gain under 4 meV more in the first or 8 meV in the second, and that gain is counted. One that runs out of steps may have up to 50 meV left. The size correction (after Kumagai and Oba) uses a static permittivity of 8.4 to 12.4 by axis.", "A limit is the Fermi level at which the first of these native defects costs nothing, and says nothing of whether a dopant dissolves or is shallow.", "The remaining notes are on the crystal's structure and ground state.", "r²SCAN puts Cu's and Ag's filled d levels too high, so such a compound's gap is typically 0.8 to 1.5 eV too narrow, and can close."], "caution": "Some of these results are doubtful; see the notes after them.", "structure": {"cell": {"a": 5.054, "c": 8.599}, "sites": [["Ag", "2a", 0, 0, 0], ["Ag", "2c", 0, 0.5, 0.25], ["Mg", "2b", 0, 0, 0.5], ["Ge", "2d", 0, 0.5, 0.75], ["O", "8g", 0.1624, 0.2665, 0.6324]], "relaxed_in": "r²SCAN", "starting_structure": "a calculated one from the Alexandria database"}, "values": {"host_band_gap_eV": 1.98, "p_type_limit_above_valence_band_eV": 0.64, "n_type_limit_below_conduction_band_eV": -0.13, "growth_for_these_limits": "the one that needs the least gas"}, "ground_state": {"method": "r²SCAN", "program": "our DFT code", "energy_above_hull_meV_per_atom": 42, "magnetic_order": "none"}, "notes_on_the_results": {"notes": ["Aligned by the mean electrostatic potential, HSE06's valence-band top lies 0.87 eV below r²SCAN's, and its conduction-band bottom 0.34 eV above r²SCAN's, whose gap is 0.78 eV with the supercell's settings. The chemical potentials are bounded by the crystal's competing phases, calculated in our DFT code with r²SCAN at 0 K, and by O₂ at 1000 K and 1 bar, with free energies from CODATA and the NIST-JANAF tables. Any lower form of its own formula is ignored. These energies put the crystal 42 meV per atom above its competing phases of other formulas, so it is taken as level with them, which narrows the chemical potentials' range or fixes them.", "p-type limit: 0.64 eV, counted from the valence-band top into the gap. With the Fermi level there, Ge on Mg (2+) costs nothing. This is with chemical potentials, counted from the elements at 0 K, of −0.06 eV for Ag, −5.88 eV for Mg, −4.87 eV for Ge and −0.34 eV for O, in equilibrium with solid Ag₄GeO₄ (structure by analogy), solid Mg₂GeO₄ from the Materials Project, solid Ag₅GeO₄ from the Materials Project and solid MgGeO₃ from the Materials Project. By these energies the crystal can't form from O₂ at 1000 K and 1 bar (−1.10 eV for O), so the growth that needs the least of that gas is taken, whether or not it is the best. For p-type doping it is usually the worst. The limit depends on how stable solid Ag₄GeO₄ really is, for which only a predicted structure was used.", "In that growth, with the Fermi level at the valence-band top, the formation energies, in the order in which the donors would pin it, are −1.28 eV for Ge on Mg (2+), −0.54 eV for Mg on Ag (+), 0.71 eV for Ge on Ag (3+), 0.33 eV for interstitial Ag (+), 0.69 eV for interstitial Mg (2+), 2.41 eV for interstitial Ge (3+, spin 1/2), 3.25 eV for the GeO₄ vacancy (4+), 2.74 eV for Ag on O (3+), 4.18 eV for interstitial Ge (4+), 2.46 eV for O on Mg (2+, spin 1), 2.77 eV for interstitial Ge (2+), 3.43 eV for Mg on O (2+), 7.02 eV for Ge on O (4+), 3.52 eV for O on Ge (2+), 1.91 eV for O on Ag (+), 2.34 eV for Ag on O (+), 5.41 eV for Ge on O (2+), 2.87 eV for Ge on Ag (+), 3.02 eV for O on Mg (+, spin 1/2) and 3.92 eV for O on Ge (+, spin 1/2). Where a defect costs more at a greater charge, by these energies it never takes that charge with the Fermi level in the gap. For Mg on O (4+) and a lower form of Ge on O (4+) there is only a rough estimate from PBEsol, by which each would pin the Fermi level later. Ge on Mg (2+) has 4 O at 1.78 Å, where Mg had 4 O at 1.95 Å.", "n-type limit: −0.13 eV, counted from the conduction-band bottom into the gap, and so inside the band. Only with the Fermi level there would the Ag vacancy (−) cost nothing. By HSE06's edges that is too near the edge to tell whether n-type doping is hindered. This is in the same growth. The limit depends on how stable solid Ag₄GeO₄ really is, for which only a predicted structure was used.", "In that growth, with the Fermi level at the conduction-band bottom, the formation energies, in the order in which the acceptors would pin it, are 0.13 eV for the Ag vacancy (−), 0.35 eV for Ag on Mg (−), 0.96 eV for the Mg vacancy (2−), 1.11 eV for interstitial O (2−), 1.45 eV for O on Ag (2−, spin 1/2), 0.78 eV for interstitial O (−, spin 1/2), 2.85 eV for O on Ag (3−), 1.93 eV for Mg on Ge (2−), 1.25 eV for the Mg vacancy (−, spin 1/2), 2.82 eV for O on Mg (2−), 5.94 eV for the Ge vacancy (4−), 4.59 eV for the Ge vacancy (3−, spin 1/2), 1.98 eV for Mg on Ge (−, spin 1/2), 5.03 eV for O on Ge (2−), 3.56 eV for O on Ag (−), 3.87 eV for O on Mg (−, spin 1/2), 4.58 eV for O on Ge (−, spin 1/2), 11.50 eV for Ge on O (2−) and 10.54 eV for Ge on O (−, spin 1/2). Where a defect costs more at a greater charge, by these energies it never takes that charge with the Fermi level in the gap. Around the Ag vacancy (−), its 4 nearest O (at first 2.40 Å away) move about 0.1 Å outwards.", "The O vacancy (2+), the O vacancy (+), O on Ag (3+), O on Ag (2+), O on Mg (4+), O on Mg (3+), O on Ge (4+), O on Ge (3+), Ag on O (2+), Ag on O (4+), Ge on O (6+), Ge on O (3+) and Ge on O (5+) are left out, since each doesn't hold that charge here, and takes electrons from the valence band or from distant atoms. O on Mg (4−), O on Mg (3−), O on Ge (4−), O on Ge (3−), Ag on O (−), Mg on O (2−), Ge on O (4−) and Ge on O (3−) are left out, since each doesn't hold that charge here, and gives electrons to the conduction band or to distant atoms. Whether a defect holds a charge was tested only in PBEsol or r²SCAN, so a state that is left out might be held with the Fermi level between r²SCAN's band edge and HSE06's. Both limits lie beyond r²SCAN's own band edges, so such a state could pin the Fermi level sooner. A hole or an electron in a wide orbital that is made of a band's own states is taken to move with that band's edge from r²SCAN to HSE06. The formation energies above include that change, which is 1.74 eV for interstitial Ge (4+), 1.74 eV for Ag on O (3+), 1.74 eV for Ge on O (4+), 1.74 eV for O on Ag (−), 0.67 eV for O on Ag (3−) and 0.87 eV for O on Mg (−, spin 1/2)."]}, "run_times": {"this_property": ["Our DFT code, r²SCAN single point (8 atoms, 75 k-points): 3 s on 4 vCPUs (AMD EPYC 9R05).", "Our DFT code, HSE06 single point with band energies (8 atoms, 128 k-points, bands at 1 k-point): 35 s on 16 vCPUs (Intel Xeon).", "Our DFT code, r²SCAN single point with band energies (8 atoms, 6×6×6 k-mesh, bands at 4 k-points): 6 s on 4 vCPUs (Intel Xeon 6975P-C).", "Our DFT code, r²SCAN DFPT Γ-point phonons, permittivity and Born charges with their ground state (8 atoms, 6×6×6 k-mesh, further k-points of its own for the field's response): 1.9 min on 4 vCPUs (AMD EPYC 9R45).", "pydefect, finite-size charge corrections, 154 runs: 2 to 4 s each on 4 vCPUs, summing to 5.8 min.", "Its runs, timed or not, include those on the perfect crystal, and any on an element, but not those behind its hull of competing phases."]}}